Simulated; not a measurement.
{"formula": "SrCo(PO4)2", "space_group": "P-1", "property": "altermagnetism and spin splitting", "method": {"name": "r²SCAN+U (U = 2.3 eV on Co)", "program": "dft", "known_error": "Its classing of a given order agreed with a second analysis for all 137 antiferromagnets in our tests, so it is as sure as the calculated order and structure."}, "notes": ["The remaining notes are on the crystal's structure and ground state.", "In our tests on oxides, the gap in r²SCAN with a U missed measured ones by 0.5 eV on average, and was about as often too wide as too narrow.", "r²SCAN+U can choose the wrong magnetic order, or give one to a crystal that really has none."], "values": {"is_altermagnet": false, "largest_spin_moment_within_a_sphere_μB": 2.54}, "structure": {"cell": {"a": 5.95, "b": 6.933, "c": 8.757, "alpha": 109.56, "beta": 102.77, "gamma": 101.27}, "sites": [["Sr", "2i", 0.2341, 0.2192, 0.4391], ["Co", "2i", 0.1984, 0.821, 0.0413], ["P", "2i", 0.1047, 0.5872, 0.2746], ["P", "2i", 0.3489, 0.0332, 0.8031], ["O", "2i", 0.0682, 0.3984, 0.1009], ["O", "2i", 0.1078, 0.45, 0.663], ["O", "2i", 0.1386, 0.7968, 0.2388], ["O", "2i", 0.1518, 0.9406, 0.8721], ["O", "2i", 0.2228, 0.012, 0.6276], ["O", "2i", 0.3363, 0.5875, 0.3905], ["O", "2i", 0.4487, 0.083, 0.1948], ["O", "2i", 0.4876, 0.7396, 0.0674]], "relaxed_in": "r²SCAN+U (U = 2.3 eV on Co)", "starting_structure": "a calculated one from the Alexandria database"}, "ground_state": {"method": "r²SCAN+U", "program": "dft", "energy_above_hull_meV_per_atom": 161, "magnetic_order": "antiferromagnetic"}, "notes_on_the_results": {"notes": ["In the calculated order, spins are opposed in all of the Co–Co pairs at 3.87 Å and in all at 4.29 Å. The real crystal's pattern can be another.", "It isn't an altermagnet, since an inversion takes one spin's atoms to the other's, which makes the two spins' bands the same at every k-point. None of the orders that were searched is one."]}}